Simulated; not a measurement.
{"formula": "La2AlN3", "space_group": "C2/c", "property": "electronic permittivity and Born charges", "method": {"name": "HSE06 perturbation theory, with the ions held, on the structure from r²SCAN", "program": "dft", "known_error": "In our tests of HSE06 on 19 crystals without moments, the electronic permittivity was typically 2% from the measured one, and at worst 35% too low."}, "notes": ["The indices and the reflectance, at normal incidence, hold well below the gap and above the vibrations, and the polarisability is by Clausius and Mossotti's relation. A single permittivity is a mean over directions, and the single index and the reflectance follow from the mean electronic permittivity. The principal indices are listed lowest first, and the birefringence is their spread.", "Tensors have x along a and y in the plane of a and b, and a Born tensor is that of the atom at its site's listed position, with a row for each direction of the field. An element's sites are numbered in the structure's order.", "The structure's stability wasn't tested in HSE06.", "The remaining notes are on the crystal's structure and ground state.", "The gap in r²SCAN is typically 20 to 30% too narrow, by our tests."], "caution": "Some of these results are doubtful; see the notes after them.", "structure": {"cell": {"a": 5.668, "b": 10.857, "c": 11.972, "beta": 92.86}, "sites": [["La", "8f", 0.2434, 0.1053, 0.425], ["La", "8f", 0.2438, 0.206, 0.8502], ["Al", "8f", 0.2363, 0.4994, 0.3347], ["N", "4e", 0, 0.5855, 0.25], ["N", "4e", 0, 0.9995, 0.25], ["N", "8f", 0.178, 0.3285, 0.369], ["N", "8f", 0.2213, 0.0984, 0.0341]], "relaxed_in": "r²SCAN", "starting_structure": "a calculated one from the Alexandria database"}, "values": {"electronic_permittivity": 6.75, "refractive_index": 2.6, "principal_refractive_indices": [2.541, 2.621, 2.632], "birefringence": 0.091, "reflectance_below_the_gap": 0.197, "electronic_polarisability_Å3_per_formula_unit": 14.4, "electronic_permittivity_tensor": [[6.46, 0, 0.03], [0, 6.93, 0], [0.03, 0, 6.87]], "born_charges_e": [{"site": "La1", "mean": 4.01, "tensor": [[3.66, 0.04, 0.02], [-0.01, 4.12, -0.03], [-0.11, -0.13, 4.23]]}, {"site": "La2", "mean": 4.11, "tensor": [[3.86, -0.08, 0], [0.03, 4.03, 0.03], [0.11, 0.21, 4.43]]}, {"site": "Al", "mean": 2.44, "tensor": [[2.26, 0.02, -0.03], [-0.05, 2.6, 0.07], [-0.03, 0.04, 2.46]]}, {"site": "N1", "mean": -3.28, "tensor": [[-3.27, 0, -0.04], [0, -2.93, 0], [-0.02, 0, -3.64]]}, {"site": "N2", "mean": -3.35, "tensor": [[-3.43, 0, 0.05], [0, -3.06, 0], [-0.01, 0, -3.56]]}, {"site": "N3", "mean": -3.65, "tensor": [[-3.44, -0.17, -0.12], [-0.07, -3.82, -0.03], [-0.11, 0.09, -3.69]]}, {"site": "N4", "mean": -3.59, "tensor": [[-3.0, 0.02, 0.13], [-0.02, -3.94, -0.01], [0.15, -0.18, -3.83]]}]}, "ground_state": {"method": "r²SCAN", "program": "dft", "energy_above_hull_meV_per_atom": 0, "magnetic_order": "none"}, "notes_on_the_results": {"notes": ["Those differ slightly, which adds to the error of any difference between the runs, and can by itself fail a check.", "The field's k-mesh was a little too coarse. So HSE06's response is corrected by two thirds of the change that r²SCAN shows from that mesh to a converged one, since HSE06's electronic permittivity changed by about that share in our tests. Uncorrected, the mean electronic permittivity is 6.59."]}, "run_times": {"this_property": ["HSE06 single point (24 atoms, 12 k-points): 19 s on 16 vCPUs (Intel Xeon).", "HSE06 DFPT permittivity and Born charges with their ground state (24 atoms, 12 k-points): 18 min on 16 vCPUs (Intel Xeon).", "r²SCAN DFPT permittivity and Born charges with their ground state (24 atoms, 12 k-points): 94 s on 16 vCPUs (Intel Xeon).", "r²SCAN DFPT permittivity and Born charges with their ground state (24 atoms, 48 k-points, further k-points of its own for the field's response): 48 s on 16 vCPUs (Intel Xeon).", "Together these used 5.4 vCPU-hours."]}}